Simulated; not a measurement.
{"formula": "Cr2GeVSe6", "space_group": "R3", "property": "phonon spectrum", "method": {"name": "harmonic phonons by finite displacements in r²SCAN", "program": "Our DFT code for the forces and phonopy 4.13 for the interpolation, with our own scripts for the force constants and sums", "known_error": "In our tests of r²SCAN, 11 of 136 crystals with a measured structure had an imaginary mode, and in 7 crystals whose lowest mode was at 20i to 73i cm⁻¹, VASP's lay within 9 cm⁻¹ of it."}, "notes": ["The force constants are from frozen waves at 4 distinct wavevectors, on a superlattice that is at least 12 Å across.", "The electrons are smeared by 0.15 eV, which weakens any anomaly that comes from the Fermi surface.", "The zone's boundary is listed only where a wave doubles the cell.", "The k-points can move a metal's low modes far: in our tests a denser mesh raised one by half in one metal, and made a large imaginary one real in another.", "The dispersion's lines are in the reciprocal axes of the conventional cell, and run from Γ up to the wave that doubles the primitive cell. A point with * is interpolated, which is least sure for the lowest branches, and can make a real mode imaginary.", "A negative frequency is an imaginary one.", "Wavevectors q are in the reciprocal axes of the conventional cell.", "The remaining notes are on the crystal's structure and ground state.", "Without a U, r²SCAN can turn an insulating sulfide or selenide with moments into a metal, as r²SCAN did GaV₄S₈ in our tests, though most such metals had no gap in HSE06 either.", "r²SCAN can give a metal moments that are too large, or that the real one lacks, and can choose the wrong order."], "caution": "Some of these results are doubtful; see the notes after them.", "structure": {"cell": {"a": 6.464, "c": 17.231}, "sites": [["Cr", "3a", 0, 0, 0], ["Cr", "3a", 0, 0, 0.4978], ["Ge", "3a", 0, 0, 0.1943], ["V", "3a", 0, 0, 0.6909], ["Se", "9b", 0.0049, 0.6898, 0.0926], ["Se", "9b", 0.0229, 0.3732, 0.2612]], "relaxed_in": "r²SCAN", "starting_structure": "a calculated one from the Alexandria database"}, "values": {"has_imaginary_modes": true, "most_imaginary_frequency_cm-1": -59, "most_imaginary_at": "q = (1/2, 0, 1/2)", "highest_frequency_cm-1": 257, "optical_frequencies_at_gamma_cm-1": [88, 103, 104, 104, 114, 114, 124, 138, 138, 153, 160, 160, 168, 170, 170, 184, 188, 188, 208, 218, 218, 235, 237, 238, 238, 256, 256], "frequencies_at_zone_boundary_cm-1": {"q = (1/2, 0, 1/2)": [-59, 65, 68, 82, 83, 100, 108, 115, 123, 131, 136, 136, 141, 145, 149, 152, 162, 171, 176, 180, 189, 206, 217, 227, 235, 239, 243, 244, 250, 256], "q = (0, 1/2, 1)": [-36, 59, 78, 85, 92, 97, 105, 107, 110, 117, 130, 132, 145, 149, 151, 163, 165, 171, 184, 186, 193, 198, 222, 226, 230, 237, 241, 244, 252, 255], "q = (0, 0, 3/2)": [55, 73, 73, 79, 79, 96, 108, 127, 132, 132, 137, 137, 142, 150, 150, 159, 166, 166, 173, 183, 183, 195, 235, 235, 236, 242, 244, 244, 247, 247]}, "dispersion_cm-1": {"(ζ, 0, 0)": {"ζ = 0": [0, 0, 0, 88, 103, 104, 104, 114, 114, 124, 138, 138, 153, 160, 160, 168, 170, 170, 184, 188, 188, 208, 218, 218, 235, 237, 238, 238, 256, 256], "ζ = 1/2*": [-52, 65, 70, 78, 88, 99, 108, 111, 121, 129, 132, 136, 142, 145, 152, 156, 160, 172, 178, 182, 190, 204, 218, 227, 234, 238, 242, 247, 249, 256], "ζ = 3/4*": [6, 62, 65, 87, 90, 95, 109, 113, 126, 130, 132, 138, 143, 148, 151, 156, 165, 171, 178, 183, 189, 201, 222, 231, 235, 238, 242, 246, 248, 253], "ζ = 3/2": [-36, 59, 78, 85, 92, 97, 105, 107, 110, 117, 130, 132, 145, 149, 151, 163, 165, 171, 184, 186, 193, 198, 222, 226, 230, 237, 241, 244, 252, 255]}, "(ζ, ζ, 0)": {"ζ = 0": [0, 0, 0, 88, 103, 104, 104, 114, 114, 124, 138, 138, 153, 160, 160, 168, 170, 170, 184, 188, 188, 208, 218, 218, 235, 237, 238, 238, 256, 256], "ζ = 1/3*": [-50, 64, 74, 78, 89, 97, 101, 107, 123, 127, 131, 138, 144, 147, 150, 156, 163, 168, 176, 182, 194, 204, 222, 227, 232, 236, 241, 246, 250, 256], "ζ = 1/2": [-36, 59, 78, 85, 92, 97, 105, 107, 110, 117, 130, 132, 145, 149, 151, 163, 165, 171, 184, 186, 193, 198, 222, 226, 230, 237, 241, 244, 252, 255]}, "(0, 0, ζ)": {"ζ = 0": [0, 0, 0, 88, 103, 104, 104, 114, 114, 124, 138, 138, 153, 160, 160, 168, 170, 170, 184, 188, 188, 208, 218, 218, 235, 237, 238, 238, 256, 256], "ζ = 3/4*": [39, 42, 61, 72, 97, 102, 103, 115, 122, 130, 139, 139, 149, 156, 157, 163, 168, 173, 174, 184, 186, 202, 223, 230, 236, 239, 239, 239, 253, 253], "ζ = 3/2": [55, 73, 73, 79, 79, 96, 108, 127, 132, 132, 137, 137, 142, 150, 150, 159, 166, 166, 173, 183, 183, 195, 235, 235, 236, 242, 244, 244, 247, 247]}}, "density_of_states": {"bin_width_cm-1": 20, "percent_of_modes": [0, 1, 2, 6, 8, 9, 11, 13, 11, 8, 4, 12, 13], "percent_imaginary": 2.3}, "mean_frequency_cm-1": null, "zero_point_energy_meV_per_atom": null, "vibrational_entropy_J_per_K_mol_atoms": null, "isochoric_heat_capacity_J_per_K_mol_atoms": null}, "ground_state": {"method": "r²SCAN", "program": "our DFT code", "energy_above_hull_meV_per_atom": 101, "magnetic_order": "ferromagnetic"}, "notes_on_the_results": {"notes": ["The imaginary modes weren't calculated again with more k-points, although too few can make one where the bands are steep.", "There are imaginary modes at 2 of the 4 wavevectors that were calculated. The lowest calculated mode is 59i cm⁻¹ at q = (1/2, 0, 1/2). It has 44% of its kinetic energy on Ge, 34% on V and 19% on Se. So in r²SCAN the crystal would distort at 0 K, but that functional can invent such a mode in a magnetic metal. In our test it gave a stable ferromagnet (hcp Co) a mode of about 250i cm⁻¹ in two codes, where PBEsol has a real one at 266 cm⁻¹.", "The sums over the modes don't count as values, since they need every mode to be real. With every imaginary mode, which is 2.3% of all, taken as a real one of the same size, the sums over the zone give a mean frequency of 159 cm⁻¹, a zero-point energy of 29.5 meV per atom, and at 298 K an entropy of 34.8 and a heat capacity of 23.6 J/(K·mol of atoms). The lowest gap in the spectrum runs from 209 to 216 cm⁻¹.", "The forces are those of its calculated ferromagnetic order at 0 K."]}, "run_times": {"this_property": ["Our DFT code, r²SCAN single point, 93 runs (spin-polarised): from 30 s (10 atoms, 288 k-points) to 6.1 min (20 atoms, 144 k-points) on 16 vCPUs, summing to 4.4 h.", "phonopy, phonon spectrum and thermal properties from given force constants (10 atoms): 3 s on 4 vCPUs (AMD EPYC).", "phonopy, phonon density of states from given force constants (10 atoms): 2 s on 4 vCPUs (AMD EPYC).", "phonopy, phonon dispersion from given force constants (10 atoms): 2 s on 4 vCPUs (AMD EPYC).", "Together these used 71 vCPU-hours."]}}